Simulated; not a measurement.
{"formula": "MnSb4Se7", "space_group": "Cm", "property": "refractive index and optical absorption", "method": {"name": "r²SCAN+rVV10 by independent particles, moved to HSE06's gap, without excitons, local fields, phonons or spin–orbit coupling", "program": "dft", "known_error": "We have no test on magnets, and in our tests on 54 other crystals with direct gaps over 1.2 eV, it missed the refractive index measured below the gap by 3% on average."}, "notes": ["Spin–orbit coupling, which is left out, narrows the band gap by an estimated 0.16 eV, and may move the onsets by as much.", "The onsets share the error of HSE06's gap. In our tests on eight chalcogenides of divalent manganese, HSE06 missed the measured gap by 0.3 eV on average, and was about 1 eV too narrow in the one oxide.", "The remaining notes are on the crystal's structure and ground state.", "A non-collinear magnetic order, of which none was calculated, may be lower.", "Without a U, the gap in r²SCAN+rVV10 of a compound with moments on an open d shell can be several times too narrow.", "With spin–orbit coupling a gap in r²SCAN+rVV10 is usually too narrow, so it needn't be nearer the real one than the gap without.", "r²SCAN+rVV10 can choose the wrong magnetic order, or give one to a crystal that really has none."], "caution": "The crystal's structure or ground state is in some doubt; see the notes after the results.", "structure": {"cell": {"a": 13.279, "b": 4.002, "c": 12.517, "beta": 103.85}, "sites": [["Mn", "2a", 0, 0, 0], ["Sb", "2a", 0.1147, 0, 0.4419], ["Sb", "2a", 0.2627, 0, 0.8632], ["Sb", "2a", 0.4195, 0, 0.5733], ["Sb", "2a", 0.7468, 0, 0.1614], ["Se", "2a", 0.0771, 0, 0.6413], ["Se", "2a", 0.1196, 0, 0.1985], ["Se", "2a", 0.3836, 0, 0.0632], ["Se", "2a", 0.4634, 0, 0.3776], ["Se", "2a", 0.6294, 0, 0.9592], ["Se", "2a", 0.7768, 0, 0.4673], ["Se", "2a", 0.8795, 0, 0.803]], "relaxed_in": "r²SCAN+rVV10", "starting_structure": "a calculated one from the Alexandria database"}, "values": {"refractive_index_at_long_wavelengths": 4.08, "electronic_permittivity": 16.7, "refractive_index_at_589_nm": 4.58, "refractive_index_at_589_nm_by_polarisation": {"at 32° from c": 4.11, "along b": 4.81, "at 19° from a": 4.82}, "birefringence_at_long_wavelengths": 0.935, "birefringence_at_589_nm": 0.717, "abbe_number": null, "onset_of_direct_absorption_at_1_per_μm_eV": 0.97, "onset_above_band_gap_eV": 0.05, "onset_of_direct_absorption_at_10_per_μm_eV": 1.44, "direct_absorption_at_589_nm_per_μm": 39, "efficiency_of_an_ideal_solar_cell_0.5_μm_thick_by_direct_absorption_percent": 28.2}, "ground_state": {"method": "r²SCAN+rVV10", "program": "dft", "energy_above_hull_meV_per_atom": 21, "magnetic_order": "antiferromagnetic"}, "notes_on_the_results": {"notes": ["Every transition is moved up by 0.22 eV, which makes the least direct gap 0.92 eV, as in HSE06. That is also its band gap.", "The transition across r²SCAN+rVV10's least direct gap is allowed: its Kane energy 2|p|²/m is 1.50 eV, as a mean over polarisations.", "Some polarisation reaches 1 per μm at 0.93 eV, and at 1.26 eV all of them do, a spread of 0.33 eV. The first polarisation lies nearly perpendicular to the bc plane and the last perpendicular to the ab plane, 85° apart.", "Up to 8 eV, the mean ε₂, smoothed by 0.1 eV, has a peak of 21 at 2.9 eV.", "Light of 589 nm lies above the direct gap, so the index there is the real part of a complex one, which we haven't tested and which can change fast with the wavelength. The mean index doesn't rise from 656 nm to 486, where it is 4.63 and 4.41, so it has no Abbe number.", "Sunlight (AM1.5G) offers 52.1 mA/cm² above the band gap of 0.92 eV, of which a film 500 nm thick on a mirror, with no reflection at its front, absorbs 48.6. With only the radiative loss of a perfect absorber with that gap, a film's efficiency would be 28.2%.", "In a magnet one shift for all transitions is crude, and those within an ion's own shell, which colour many such crystals, are missing. Local fields would lower the index and the absorption most for light polarised perpendicular to its layers. In our tests on four layered semiconductors, that index less the one within the layers was 0.2 to 0.6 too high, so a large birefringence may be half the real one, and a small one many times too small or of the wrong sign. If p, d or f levels of Sb form a band edge, spin–orbit coupling mixes them, which can shrink the spread between polarisations.", "The remaining notes are on the crystal's structure and ground state.", "The ground state's band edges weren't searched for again with spin–orbit coupling, so its gap with that may be too wide."]}, "run_times": {"this_property": ["HSE06 single point with band energies (24 atoms, 15 k-points, bands at 10 k-points, spin-polarised): 2.3 min on 32 vCPUs (AMD EPYC).", "PBEsol+U single point (24 atoms, 4 k-points, spin-polarised): 14 s on 4 vCPUs (AMD EPYC).", "HSE06 single point (24 atoms, 15 k-points, spin-polarised): 44 s on 32 vCPUs (AMD EPYC).", "r²SCAN+rVV10 single point with independent-particle optics (24 atoms, 60 k-points, 30-point k-mesh for the optics, 313 bands, k·p interpolation between the k-points, spin-polarised): 2.8 min on 16 vCPUs (AMD EPYC).", "r²SCAN+rVV10 single point with independent-particle optics (24 atoms, 60 k-points, 1 k-point for the optics, 47 empty bands, spin-polarised): 2.4 min on 16 vCPUs (AMD EPYC).", "Together these used 3.0 vCPU-hours."]}}